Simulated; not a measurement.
{"formula": "CoPS3", "space_group": "C2/m", "property": "sound speeds, the Debye temperature, and rough estimates of the thermal conductivity", "method": {"name": "Christoffel's equation for sound, starting from the crystal as relaxed in r²SCAN", "program": "VASP 6.6.1", "run_in": "r²SCAN", "by_quantity": ["Debye temperature, longitudinal speed of sound, transverse speed of sound: r²SCAN, from the elastic constants"], "in_general": "The elastic constants, from strained cells in the ground state's own method, give the speeds and the Debye temperature. Cahill's model gives the conductivity of a glass, and Slack's formula a rough one for the crystal, with no scattering calculated and the anharmonicity guessed from Poisson's ratio. In our test on 51 measured crystals, with r²SCAN's elastic constants, Slack's was typically off by a factor of 2.6, either way. The ground state's own program gives the stresses. Our own scripts fit the elastic constants to them, and apply the published formulas.", "caveats": ["r²SCAN has no long-range dispersion forces, so any speed that rests on contacts between neutral layers, chains or molecules is unsure."]}, "notes": ["r²SCAN has no long-range dispersion forces, so any speed that rests on contacts between neutral layers, chains or molecules is unsure."], "values": {"longitudinal_sound_speed_of_a_polycrystal_in_km/s": 4.04, "shear_sound_speed_of_a_polycrystal_in_km/s": 2.38, "Debye_mean_of_the_sound_speeds_in_km/s": 2.0, "highest_sound_speed_in_any_direction_in_km/s": 6.5, "lowest_sound_speed_in_any_direction_in_km/s": 1.16, "acoustic_impedance_of_a_polycrystal_in_MRayl": 12.6, "Debye_temperature_from_the_elastic_constants_in_K": 220, "least_lattice_thermal_conductivity_at_300_K_by_Cahill's_model_in_W/(m_K)": 0.63, "lattice_thermal_conductivity_at_300_K_by_Slack's_formula_in_W/(m_K)": 1.2}, "structure": {"cell": {"a": 5.915, "b": 10.226, "c": 6.87, "beta": 106.98}, "sites": [["Co", "4g", 0, 0.1662, 0], ["P", "4i", 0.4431, 0, 0.8347], ["S", "4i", 0.2439, 0, 0.2338], ["S", "8j", 0.2524, 0.1682, 0.7669]], "relaxed_in": "r²SCAN", "starting_structure": "a calculated one from the Materials Project"}, "notes_on_the_results": {"notes": ["Sound, from the elastic constants by VASP's r²SCAN: in a polycrystal 4.04 km/s lengthwise and 2.38 in shear, from a bulk modulus of 27.3 GPa, a shear modulus of 17.6 GPa and a density of 3.11 g/cm³. Its acoustic impedance is 12.6 MRayl.", "The three waves' speeds in km/s are 6.49, 3.84 and 1.29 along a; 6.44, 3.84 and 1.16 along b; 2.23, 2.13 and 1.64 along c. Over all directions they range from 1.16 to 6.50.", "Debye temperature: 220 K, from a mean speed of 2.00 km/s, which is over the single crystal's directions and weights the slowest waves most.", "Cahill's model gives 0.63 W/(m K) at 300 K for the conductivity that its lattice would have as a glass, which is roughly the least that it could have.", "Slack's formula gives 1.2 W/(m K) at 300 K, for 10 atoms in the primitive cell and a Grüneisen parameter of 1.42, which is only guessed from Poisson's ratio, 0.23. No scattering of phonons was calculated."]}, "run_times": {"this_calculation": ["The learned potential PET-OMat, finite-difference Hessian to precondition DFT's relaxation, 13 runs (20 atoms): 9 to 12 s each on 4 vCPUs (Intel Xeon), summing to 2.4 min.", "VASP, r²SCAN relaxation in a fixed cell for the elastic constants, 13 runs (20 atoms, 144 k-points, spin-polarised): from 72 min to 4.1 h (both of those: 6 steps) on 32 vCPUs, summing to 29 h.", "Together these used 937 vCPU-hours."]}}